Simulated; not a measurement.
{"formula": "K3Nb3Si2O13", "space_group": "P-62c", "property": "electronic permittivity and Born charges", "method": {"name": "HSE06 perturbation theory, with the ions held, on the structure from r²SCAN", "program": "dft", "known_error": "In our tests of HSE06 on 19 crystals without moments, the electronic permittivity was typically 2% from the measured one, and at worst 35% too low."}, "notes": ["The indices and the reflectance, at normal incidence, hold well below the gap and above the vibrations, and the polarisability is by Clausius and Mossotti's relation. A single permittivity is a mean over directions, and the single index and the reflectance follow from the mean electronic permittivity. The principal indices are listed lowest first, and the birefringence is their spread.", "Tensors have x along a and y in the plane of a and b, and a Born tensor is that of the atom at its site's listed position, with a row for each direction of the field. An element's sites are numbered in the structure's order.", "The remaining notes are on the crystal's structure and ground state.", "A real form can lie above another if it is made at high pressure or temperature. DFT can also misrank two forms, as r²SCAN puts rutile above anatase, and hcp Co above bcc.", "The gap in r²SCAN is typically 20 to 30% too narrow, by our tests."], "caution": "Some of these results are doubtful; see the notes after them.", "structure": {"cell": {"a": 9.117, "c": 7.828}, "sites": [["K", "6h", 0.4143, 0.0284, 0.25], ["Nb", "6g", 0.7622, 0, 0], ["Si", "4f", "1/3", "2/3", 0.0427], ["O", "2c", "1/3", "2/3", 0.25], ["O", "6g", 0.1758, 0, 0], ["O", "6h", 0.0148, 0.7544, 0.25], ["O", "12i", 0.1809, 0.6937, 0.5221]], "relaxed_in": "r²SCAN", "starting_structure": "a measured one from the Crystallography Open Database"}, "values": {"electronic_permittivity": 3.87, "refractive_index": 1.97, "principal_refractive_indices": [1.907, 1.907, 2.079], "birefringence": 0.171, "reflectance_below_the_gap": 0.106, "electronic_polarisability_Å3_per_formula_unit": 32.9, "electronic_permittivity_tensor": [[3.64, 0, 0], [0, 3.64, 0], [0, 0, 4.32]], "born_charges_e": [{"site": "K", "mean": 1.24, "tensor": [[1.53, -0.01, 0], [0, 1.02, 0], [0, 0, 1.16]]}, {"site": "Nb", "mean": 7.85, "tensor": [[7.54, 0, 0], [0, 6.23, 0.21], [0, -0.55, 9.78]]}, {"site": "Si", "mean": 4.04, "tensor": [[4.47, 0.54, 0], [-0.54, 4.47, 0], [0, 0, 3.18]]}, {"site": "O1", "mean": -2.12, "tensor": [[-1.55, -0.15, 0], [0.15, -1.55, 0], [0, 0, -3.24]]}, {"site": "O2", "mean": -2.68, "tensor": [[-1.43, 0, 0], [0, -5.18, -0.02], [0, 0.12, -1.43]]}, {"site": "O3", "mean": -3.33, "tensor": [[-1.16, 0.05, 0], [0.04, -1.27, 0], [0, 0, -7.56]]}, {"site": "O4", "mean": -2.54, "tensor": [[-4.33, 0.62, 0.17], [1.15, -1.79, -0.04], [0.33, -0.04, -1.49]]}]}, "ground_state": {"method": "r²SCAN", "program": "dft", "energy_above_hull_meV_per_atom": 7, "magnetic_order": "none"}, "notes_on_the_results": {"notes": ["The structure's stability wasn't tested in HSE06. In r²SCAN a vibration at Γ is imaginary, at 207i cm⁻¹.", "The remaining notes are on the crystal's structure and ground state.", "The crystal lies 7 meV per atom above another structure of this formula, one built by analogy with a form of K₃U₃Si₂O₁₃, in space group P31c."]}, "run_times": {"this_property": ["HSE06 single point (42 atoms, 12 k-points): 84 s on 16 vCPUs (Intel Xeon).", "HSE06 DFPT permittivity and Born charges with their ground state (42 atoms, 12 k-points, further k-points of its own for the field's response): 4.3 min on 32 vCPUs (Intel Xeon).", "Together these used 2.7 vCPU-hours."]}}